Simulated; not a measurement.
{"formula": "SrB6", "space_group": "Pm-3m", "property": "relaxed structure and ground state", "method": {"name": "AM05", "program": "VASP 6.6.1", "in_general": "The crystal is relaxed with density functional theory in VASP, a plane-wave PAW code, using AM05, a GGA functional, with spin. DFT starts from a learned potential's guess (PET-MAD or PET-OMat) where that lies near the starting structure, and from the starting structure too where the guess goes far. A few collinear magnetic orders are tried wherever a moment survives, and the relaxation keeps the starting symmetry unless such an order lowers it. All this is at 0 K, for perfectly ordered crystals, without zero-point energy, spin–orbit coupling, a Hubbard U or long-range dispersion forces. VASP gives the energies, forces and stresses, and our own optimiser moves the atoms and the cell, with the stress corrected for the finite cutoff."}, "values": {"volume_Å3_per_atom": 10.39, "density_g_per_cm3": 3.48, "formation_energy_eV_per_atom": -0.428, "band_gap_eV": 0.0, "magnetic_order": "none"}, "structure": {"cell": {"a": 4.174}, "sites": [["Sr", "1a", 0, 0, 0], ["B", "6f", 0.2028, 0.5, 0.5]], "relaxed_in": "AM05", "starting_structure": "a measured one from the Crystallography Open Database", "before_relaxation": {"space_group": "Pm-3m", "cell": {"a": 4.19}, "sites": [["Sr", "1a", 0, 0, 0], ["B", "6f", 0.207, 0.5, 0.5]]}}, "measured": ["Measured at an unlisted temperature: a = 4.190 Å (Wyckoff, The Structure of Crystals, supplement to the second edition, 1935; COD 5910016). Cells that old were often given in kX units, and so may be 0.2% too short. The relaxed volume is 1.1% smaller. In the measured cell, the relaxed fractional coordinates put every atom within 0.02 Å of its measured place."], "notes_on_the_results": {"notes": ["Relaxed SrB₆: space group Pm-3m, 7 atoms in the primitive cell, 10.39 Å³ per atom, 3.48 g/cm³", "Neighbours: Sr has 24 B at 3.07 Å. B has 5 B (1 at 1.69 and 4 at 1.75 Å) and 4 Sr at 3.07 Å.", "Formation energy: −0.428 eV per atom, from fcc Sr (space group Fm-3m) and α-rhombohedral B (space group R-3m).", "Magnetism: no moments survive from a start with parallel spins.", "Band gap (AM05): none, as the valence and conduction bands overlap, by at least 0.03 eV. The density of states at the Fermi level, averaged over about 0.1 eV, is 0.03 per eV per atom."]}, "run_times": {"this_calculation": ["The learned potential PET-MAD, first guess at the structure, which DFT may not use (7 atoms): 11 s on 4 vCPUs (Intel Xeon).", "VASP, AM05 single point, 2 runs (7 atoms): 12 s (256 k-points) and 13 s (54 k-points, spin-polarised, light settings) on 16 vCPUs (Intel Xeon).", "The learned potential PET-OMat, finite-difference Hessian to precondition DFT's relaxation, 2 runs (7 atoms): 10 to 12 s each on 4 vCPUs (AMD EPYC).", "VASP, AM05 relaxation, 2 runs (7 atoms, 3 steps): 20 s (256 k-points) and 21 s (128 k-points) on 16 vCPUs (Intel Xeon).", "VASP, AM05 single point with band energies (7 atoms, 256 k-points, bands at 328 k-points): 33 s on 16 vCPUs (Intel Xeon).", "Together these used 29 vCPU-minutes."]}}